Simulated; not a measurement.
{"formula": "Li2MgBr4", "space_group": "Cmmm", "property": "point defect", "of": {"defect": "Mg vacancy"}, "method": {"name": "r²SCAN supercell at one k-point, searched from several starting structures in PBEsol, corrected for its size, and set against HSE06's band edges", "program": "VASP 6.6.1, with our DFT code for the band edges and the permittivity, and pydefect 0.10.1 for the correction", "known_error": "This sort of defect wasn't checked systematically, but donors' levels deeper than 0.1 eV were 0.4 eV from measured ones on average, and anion vacancies' 0.6 eV, and localised holes were up to 0.8 eV too deep; formation energies were 0.5 eV off for Schottky and Frenkel pairs, nearly all in halides, and a like calculation of neutral oxygen vacancies was 0.8 eV off."}, "notes": ["Charges from +4 to −2 were calculated, in a supercell of 56 atoms whose images lie 11.0 Å apart. There, at one mean-value k-point, away from Γ, VASP relaxed 45 defect structures with PBEsol, and then, with r²SCAN, the best at each charge that the defect held. A relaxation stops, often at its first step in the second functional, once it is predicted to gain under 4 meV more in the first or 8 meV in the second, and that gain is counted. One that runs out of steps may have up to 50 meV left. The size correction (after Kumagai and Oba) uses a static permittivity of 9.3 to 10.4 by axis.", "Aligned by the mean electrostatic potential, HSE06's valence-band top lies 0.47 eV below r²SCAN's, and its conduction-band bottom 0.06 eV below r²SCAN's, whose gap is 5.39 eV with the supercell's settings. Unless it is said below, a deep level stays put while those edges move, so its depth changes by that edge's shift.", "At a charge of 0 or above, the vacancy's holes can bond the anions around it in many ways. So further starting structures brought those anions together, or moved one towards the empty site. The most promising new structures, if any, were also relaxed in r²SCAN, and count where it finds them clearly lower. A still lower one isn't ruled out.", "The remaining notes are on the crystal's structure and ground state.", "The gap of a halide in r²SCAN is typically 25 to 35% too narrow, by our tests."], "caution": "Some of these results are doubtful; see the notes after them.", "structure": {"cell": {"a": 7.791, "b": 11.025, "c": 3.864}, "sites": [["Li", "4e", 0.25, 0.25, 0], ["Mg", "2c", 0.5, 0, 0.5], ["Br", "4g", 0.2615, 0, 0], ["Br", "4j", 0, 0.2579, 0.5]], "relaxed_in": "r²SCAN", "starting_structure": "a calculated one from the Materials Project"}, "values": {"host_band_gap_eV": 5.8, "stable_charges": null, "transition_levels": [{"charges": "+2/+1", "above_valence_band_eV": null, "below_conduction_band_eV": null}, {"charges": "+1/0", "above_valence_band_eV": null, "below_conduction_band_eV": null}, {"charges": "0/-1", "above_valence_band_eV": null, "below_conduction_band_eV": null}, {"charges": "-1/-2", "above_valence_band_eV": 2.1, "below_conduction_band_eV": 3.7, "kind": "hole localised at the defect"}], "formation_energy_with_fermi_level_at_valence_band_top_eV": {"+4": null, "+3": 2.34, "+2": 2.23, "+1": 2.86, "0": null, "-1": 4.51, "-2": 6.62}, "formation_energy_with_fermi_level_in_mid_gap_eV": null, "growth_for_these_energies": {"favours_the_defect": "most", "chemical_potentials_from_elements_at_0_K_eV": {"Mg": -2.99}, "in_equilibrium_with": ["Br₂ gas at 1000 K and 1 bar", "solid MgBr₂ from the Materials Project"]}, "opposite_growth": {"chemical_potentials_from_elements_at_0_K_eV": {"Mg": 0.0}, "in_equilibrium_with": ["elemental Mg"], "adds_to_formation_energy_eV": 2.99}, "unpaired_electrons": {"+2": 0, "+1": 1, "0": null, "-1": null, "-2": null}}, "ground_state": {"method": "r²SCAN", "program": "our DFT code", "energy_above_hull_meV_per_atom": 2, "magnetic_order": "none"}, "notes_on_the_results": {"notes": ["At the level (−1/−2) the hole is localised on a pair of Br that were 4.02 Å apart. Its energy is taken from the orbital that it empties, in the distorted cell with that orbital filled, since r²SCAN would spread it out, and moves with the valence-band top from r²SCAN to HSE06.", "At a charge of −2, its 6 nearest Br (at first 2.68 Å away) move about 0.15 Å outwards. At a charge of +1, with one unpaired electron and 93% of the atoms' spin on three Br, one Br atom nearby moves 2.3 Å, into the empty site, and then has 4 Br at 2.56 to 3.06 Å. At a charge of +2, one Br atom nearby moves 2.4 Å, into the empty site, and then has 4 Br at 2.55 to 2.62 Å. At a charge of −1 the defect has the localised hole. It is shared by two Br, which close from 4.02 to 2.96 Å and hold 48% of its orbital each.", "At a charge of 0 it or the atoms near it can rearrange, but the best such structure that was found misses being stable by 0.32 eV where it comes nearest: one Br atom nearby moves 1.9 Å towards the site, and then has 2 Br at 2.60 Å.", "These energies put the crystal 2 meV per atom above its competing phases of other formulas, which is within the functional's error, so it is taken as level with them, which narrows the chemical potentials' range or fixes them.", "Where this defect's charge is +4 or +3, an atom has left its site, or a carrier lies some way off, so the defect has no clear centre. The size correction's point charge is then put at whichever of several places, among the defect's parts, makes the correction largest. One point charge describes so extended a defect only roughly, so those energies and their levels are less sure.", "The closed shell at a charge of 0 came out unstable beside a stable open one, from whose structure it wasn't started. So a lower form or spin of it may have been missed, and its energy and levels aren't settled. With the Fermi level at the conduction-band bottom, Li on Mg's site and a distant vacancy of Li together cost 0.9 eV less, so there this vacancy may turn into such a pair. By this method a hole also traps itself in the perfect crystal, by 0.73 eV, so no more than the rest of its depth binds it to the defect.", "Br₂ is taken as no richer than at 1000 K and 1 bar, and all else is at 0 K. With the Fermi level near enough to the conduction-band bottom its energy is below zero, so it would form until it had pushed the Fermi level back.", "The size correction reaches 2.5 eV, so the energy at a charge of +4 is less sure. By this method, the last hole at a charge of +2 is bound hardly more deeply, if at all, than one that traps itself in the perfect crystal, which gains 0.73 eV with its self-interaction avoided. So it may belong or pass to the host, and that charge may not be stable. At a charge of +1 and +2 it has in effect become Br on Mg's site beside a vacancy of Br. No barrier to that change was calculated, so a plain vacancy may persist, with other levels. Only the nearest neighbours are listed, so longer bonds may be left out. HSE06 often makes so wide a gap too narrow, by a few tenths of an eV or, in the widest, by over 2 eV, so levels may lie further from one edge or both than is given, and one just inside the true gap may be missed. The edges' error also passes into the formation energies of charged states, and of those with a shallow or localised carrier.", "Separate calculations, on this crystal or similar ones, suggest that, at a charge of 0, −1 or −2, the vacancy may have a lower structure than this search found, in which an atom of another element has left its own site for the empty one. So the values that this is estimated to change most aren't given, and others may be off by some tenths of an eV. The other values and notes are for the structures that were found, which may persist behind a barrier that wasn't calculated.", "At one or more charges, the potentials at the distant atoms, on which the correction for the supercell's size is aligned, disagree among themselves. So that correction is unusually uncertain there, and the values that it's likeliest to spoil aren't given.", "The remaining notes are on the crystal's structure and ground state.", "Learned potentials relaxed some other structures of this formula and put them higher, and DFT didn't calculate them, so one may still be lower."]}, "run_times": {"this_property": ["Our DFT code, r²SCAN single point (7 atoms, 54 k-points): 5 s on 4 vCPUs (Intel Xeon).", "Our DFT code, HSE06 single point with band energies (7 atoms, 45 k-points, bands at 1 k-point): 10 s on 16 vCPUs (Intel Xeon).", "Our DFT code, r²SCAN single point with band energies (7 atoms, 128 k-points, bands at 4 k-points): 6 s on 4 vCPUs (Intel Xeon).", "Our DFT code, r²SCAN DFPT Γ-point phonons, permittivity and Born charges with their ground state (7 atoms, 54 k-points, further k-points of its own for the field's response): 15 s on 16 vCPUs (AMD EPYC).", "pydefect, finite-size charge corrections, 51 runs: 2 to 5 s each on 4 vCPUs, summing to 2.1 min.", "Its runs, timed or not, include those on the perfect crystal, and any on an element, but not those behind its hull of competing phases."]}}